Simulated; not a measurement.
{"material": "amorphous Ti₄₅Ta₃₈Ba₁₇ oxide", "nominal_atomic_percent": {"Ba": 5.63, "O": 66.89, "Ta": 12.58, "Ti": 14.9}, "how_its_cells_were_made": "The learned potential PET-MAD-S 1.6 cooled 6 melts of about 98 atoms (starting temperature 4100 to 4400 K) at 90 to 97 K/ps, with its pressure corrected to DFT's, to 45% of their starting temperature, and then to 300 K in a few ps. VASP, in r²SCAN+rVV10 without spin, then relaxed each glass's atoms and volume at 0 K. Springs kept the hot anions from pairing. So fast a quench leaves more disorder than a real glass has, and the composition may really crystallise or unmix.", "cell": "Number 5 of 6. One cell's values scatter about the glass's.", "atoms_in_the_cell": {"Ba": 6, "O": 66, "Ta": 12, "Ti": 15}, "structure": {"method": "A learned potential's quench, last relaxed in r²SCAN+rVV10 by our DFT code.", "cubic_cell_side_angstrom": 11.19, "positions_angstrom": {"Ba": [[4.33, 10.45, 2.14], [0.72, 4.7, 4.4], [1.48, 5.47, 8.79], [6.18, 8.8, 7.76], [6.46, 4.55, 8.56], [11.09, 10.79, 4.92]], "O": [[1.66, 2.21, 8.64], [3.89, 10.12, 8.12], [6.44, 1.02, 1.45], [10.4, 8.54, 6.56], [9.25, 6.66, 4.82], [5.66, 3.08, 10.89], [6.86, 1.87, 6.81], [2.11, 3.15, 6.2], [4.65, 5.78, 0.96], [10.59, 1.08, 9.93], [7.6, 10.1, 0.38], [11.14, 6.47, 11.1], [8.11, 8.98, 9.59], [9.02, 10.49, 3.45], [1.76, 10.83, 9.93], [1.36, 1.45, 3.76], [3.91, 0.86, 0.09], [5.55, 6.2, 5.94], [9.9, 10.78, 0.84], [0.25, 3.29, 1.84], [8.28, 1.34, 10.86], [2.63, 0.41, 6.12], [2.92, 3.32, 0.7], [2.87, 3.33, 3.27], [1.07, 9.0, 1.03], [10.57, 4.12, 9.91], [11.07, 6.93, 2.67], [5.89, 10.68, 5.62], [9.27, 2.31, 5.21], [2.55, 7.0, 10.97], [4.12, 1.36, 8.91], [4.57, 7.94, 3.29], [8.76, 2.92, 8.22], [2.57, 6.17, 5.42], [7.19, 6.47, 3.28], [6.73, 10.1, 2.89], [1.75, 8.1, 7.83], [8.73, 1.92, 2.19], [10.65, 1.26, 7.19], [7.98, 6.21, 7.07], [7.04, 1.48, 4.14], [9.46, 4.52, 3.53], [7.28, 8.31, 5.28], [7.27, 4.32, 5.04], [8.22, 3.82, 10.74], [4.2, 9.32, 10.74], [3.76, 3.86, 8.89], [10.98, 5.35, 6.67], [8.08, 6.49, 10.33], [8.4, 0.2, 8.48], [4.45, 2.49, 6.19], [10.41, 7.08, 8.6], [2.13, 5.83, 2.14], [1.97, 9.26, 5.01], [4.12, 8.42, 6.18], [6.93, 3.73, 2.33], [1.35, 0.59, 1.18], [5.03, 6.89, 9.33], [4.6, 5.47, 3.46], [10.64, 9.73, 9.76], [0.88, 10.37, 7.49], [4.34, 1.13, 4.03], [8.73, 7.87, 1.53], [6.0, 7.8, 0.8], [9.24, 5.27, 1.32], [8.58, 10.89, 5.97]], "Ta": [[8.7, 1.43, 6.88], [8.14, 0.02, 1.91], [7.18, 2.65, 0.83], [9.3, 6.46, 2.78], [7.43, 10.03, 4.67], [2.58, 9.57, 6.69], [9.8, 6.7, 6.77], [1.67, 2.29, 1.96], [4.09, 6.95, 4.98], [8.9, 10.68, 10.12], [2.84, 1.88, 4.94], [8.24, 3.14, 3.81]], "Ti": [[9.55, 5.47, 10.79], [3.5, 4.76, 2.08], [1.14, 7.12, 1.04], [5.76, 1.32, 5.37], [4.36, 7.4, 10.82], [0.59, 0.79, 8.52], [4.01, 2.49, 10.49], [3.28, 2.58, 7.71], [9.46, 2.68, 9.84], [7.7, 8.07, 0.06], [5.59, 6.71, 2.37], [7.28, 6.11, 5.24], [0.07, 8.72, 8.21], [0.48, 10.48, 0.22], [3.58, 10.78, 9.8]]}}, "density": {"method": "The volume that VASP's r²SCAN+rVV10 gave after the learned potential's quench.", "known_error": "It was 4% from the measured density (root mean square) in 45 oxide glasses and dense films.", "g_per_cm3": 5.65}, "thermal_conductivity": {"method": "Calculated by the harmonic theory of Allen and Feldman, in r²SCAN+rVV10 without spin, by our plane-wave PAW DFT code. That relaxed the cell's atoms again at its volume, to 0.003 eV/Å, and found its force constants by perturbation theory, at 500 eV and Γ. They were interpolated to 4×4×4 wavevectors, with the long-ranged forces of the Born charges. A mode's diffusivity sums its couplings to the others by the heat flux, and we gave that sum's delta function a Gaussian's standard deviation of 1.1 meV, which is four spacings of the lower half of the modes. The modes have Bose–Einstein statistics, and the structure is frozen at every temperature. Anharmonicity, the long free paths of sound waves, any electrons' heat and a film's interfaces are left out.", "known_error": "It usually reads low, and it failed its check on films. For about 55 bulk oxide glasses at room temperature, it gave a median 0.8 of the measured value, and 0.65 to 1.1 for eight in ten. About a quarter of those were measured as diffusivities, which we multiplied by our own heat capacities. For 19 oxide and nitride films the median was 0.8 too, but that range was 0.5 to 1.6, and it predicted the changes between one laboratory's films no better than assuming none. In–Zn and In–Ga–Zn oxides read 0.45 to 0.75, and no oxide of Hf or Zr could be checked. Other temperatures are nearly unchecked, and the cold values can be much lower still, as Si₃N₄'s was at 100 K.", "at_300_k_w_per_m_k": 0.645, "along_x_y_and_z_at_300_k_w_per_m_k": [0.653, 0.644, 0.637], "by_temperature_w_per_m_k": {"100 K": 0.322, "150 K": 0.44, "200 K": 0.529, "250 K": 0.596, "300 K": 0.645, "400 K": 0.708, "500 K": 0.744, "600 K": 0.766}}, "dielectric_response": {"method": "Perturbation theory in r²SCAN+rVV10 by our DFT code, on a shifted 2×2×2 mesh, with the ions' part from the harmonic modes at Γ. One soft mode can dominate that part in a cell.", "known_error": "These weren't themselves checked against measurements. In 356 oxide cells both constants were a median 2% above those of a method in VASP, whose static constant erred by about 25% against measured oxides. That one was 1.6 to 1.8 times too high for five of nine films with much La or Zr, and only 0.4 to 0.6 of the four highest measured constants, those of Nb₂O₅, SrTa₂O₆, LaLuO₃ and a bismuth borate.", "electronic_dielectric_constant": 4.22, "static_dielectric_constant": 19.4, "mean_born_charges_e": {"Ba": 2.93, "O": -2.39, "Ta": 5.76, "Ti": 4.73}}, "run_times": ["r²SCAN+rVV10 relaxation, perturbation theory with a field and Allen–Feldman sums in our DFT code (99 atoms): 531 s on 16 vCPUs (AMD EPYC)."]}